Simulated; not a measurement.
{"formula": "GaAs3O9", "space_group": "Cc", "property": "Bader charges", "method": {"name": "r²SCAN, with Bader's analysis of the density", "program": "our DFT code", "known_error": "In our tests on over 100 crystals, our DFT code's and VASP's mean charges of an element differed by 0.01 e in the median, and by about 0.3 e at most, in perchlorates, where our DFT code's match a calculation with all the electrons."}, "notes": ["A Bader charge is not an oxidation state: in a salt it's usually smaller, and in an alloy it also counts how the atoms share the space.", "Our own script averages the atoms' charges, and gives any maximum of the density on a bond between two like atoms of a non-metal or metalloid to those atoms.", "The remaining notes are on the crystal's structure and ground state.", "The gap in r²SCAN is typically 20 to 30% too narrow, by our tests."], "values": {"mean_charges_e": {"Ga": 2.13, "As": 2.89, "O": -1.2}, "mean_basin_volumes_Å3": {"Ga": 6.9, "As": 8.0, "O": 15.7}}, "structure": {"cell": {"a": 13.481, "b": 6.665, "c": 9.672, "beta": 126.99}, "sites": [["Ga", "4a", 0, 0.2343, 0], ["As", "4a", 0.1295, 0.104, 0.8167], ["As", "4a", 0.2393, 0.4605, 0.7281], ["As", "4a", 0.3694, 0.0806, 0.6803], ["O", "4a", 0.0122, 0.1046, 0.8276], ["O", "4a", 0.1217, 0.0455, 0.1757], ["O", "4a", 0.1427, 0.3471, 0.7668], ["O", "4a", 0.1495, 0.3823, 0.0697], ["O", "4a", 0.2655, 0.2755, 0.6255], ["O", "4a", 0.2779, 0.0851, 0.0107], ["O", "4a", 0.3628, 0.4584, 0.4154], ["O", "4a", 0.404, 0.0309, 0.3562], ["O", "4a", 0.4819, 0.166, 0.6757]], "relaxed_in": "r²SCAN", "starting_structure": "a calculated one from the Alexandria database"}, "ground_state": {"method": "r²SCAN", "program": "our DFT code", "energy_above_hull_meV_per_atom": 34, "magnetic_order": "none"}, "run_times": {"this_property": ["Our DFT code, r²SCAN single point with Bader charges (26 atoms, 120 k-points): 23 s on 16 vCPUs (AMD EPYC)."]}}